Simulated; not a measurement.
{"formula": "C10H12Br4N2Pb", "space_group": "C2/m", "property": "relaxed structure and formation energy", "method": {"name": "r²SCAN+rVV10", "program": "dft", "known_error": "On molecular and organic crystals with hydrogen in our tests, none with a Hubbard U, it put 14 formation energies 0.1 eV per atom below their measured enthalpies, and made volumes 5% too small, on average. Its competing phases and elements may have used any of our builds. Put on one zero, their energies agreed within 0.13 meV per atom in nine of ten, but about one magnetic run in fifty ended in another state."}, "notes": ["The values with spin–orbit coupling rest on a further run, with no atom moved. All the others leave it out.", "The hull is built from a list of measured and predicted phases of these elements, in the same method. Most of those were relaxed by a learned potential and then loosely by DFT, which in a few left the potential's cell as it was.", "Without spin–orbit coupling, which lowers free atoms of Tl, Pb, Bi and Po, the cohesive energy is too high.", "The formation energy leaves out zero-point energy, which matters with so much hydrogen, and in our tests those of compounds rich in N–H bonds lay 0.06 to 0.19 eV per atom below their measured enthalpies.", "An organic compound can lie far above the hull and still keep, since its bonds change only over high barriers.", "The groups are judged by their atoms' distances, and leave out bonds to metals.", "A label such as H1 counts that element's sites, in the structure's order.", "The formation energy is relative to N₂ molecules, H₂ molecules, fcc Pb, graphite and solid Br₂.", "Our list of phases has no other structure of this formula, so none was compared."], "caution": "Some of these results are doubtful; see the notes after them.", "structure": {"cell": {"a": 9.33, "b": 27.819, "c": 6.011, "beta": 102.79}, "sites": [["N", "8j", 0.0896, 0.1531, 0.3546], ["H", "8j", 0.0021, 0.0443, 0.26], ["H", "8j", 0.0737, 0.316, 0.3543], ["H", "8j", 0.1644, 0.0457, 0.4781], ["H", "8j", 0.1564, 0.2395, 0.2111], ["H", "8j", 0.1566, 0.153, 0.2351], ["H", "8j", 0.164, 0.0729, 0.2112], ["Pb", "4g", 0, 0.4212, 0], ["C", "8j", 0.0428, 0.282, 0.4172], ["C", "8j", 0.0479, 0.1112, 0.4222], ["C", "8j", 0.0459, 0.1965, 0.4206], ["C", "8j", 0.0886, 0.2398, 0.3362], ["C", "8j", 0.098, 0.0662, 0.3362], ["Br", "4h", 0, 0.4145, 0.5], ["Br", "4i", 0.2668, 0, 0.9093], ["Br", "8j", 0.2346, 0.3444, 0.0455]], "relaxed_in": "r²SCAN+rVV10", "before_relaxation": {"source": "a measured one from the Crystallography Open Database", "space_group": "C2/m", "cell": {"a": 9.418, "b": 28.141, "c": 6.029, "beta": 101.83}, "sites": [["N", "8j", 0.0878, 0.1516, 0.3531], ["H", "8j", 0.0215, 0.0551, 0.2183], ["H", "8j", 0.0751, 0.3071, 0.3717], ["H", "8j", 0.1238, 0.0455, 0.4539], ["H", "8j", 0.1402, 0.2362, 0.2171], ["H", "8j", 0.1439, 0.151, 0.2571], ["H", "8j", 0.1808, 0.0746, 0.2684], ["Pb", "4g", 0, 0.4217, 0], ["C", "8j", 0.0442, 0.2782, 0.42], ["C", "8j", 0.0473, 0.1126, 0.422], ["C", "8j", 0.0467, 0.1952, 0.424], ["C", "8j", 0.0873, 0.2363, 0.331], ["C", "8j", 0.0978, 0.068, 0.333], ["Br", "4h", 0, 0.4131, 0.5], ["Br", "4i", 0.2733, 0, 0.9132], ["Br", "8j", 0.2367, 0.3464, 0.0497]]}}, "values": {"formation_energy_eV_per_atom": -0.242, "energy_above_hull_meV_per_atom": 160, "cohesive_energy_eV_per_atom": 4.51, "band_gap_eV": 0.74, "gap_is_direct": true, "least_direct_gap_eV": 0.74, "density_g_per_cm3": 3.0, "volume_Å3_per_atom": 13.12, "magnetic_order": "none", "formation_energy_with_spin_orbit_eV_per_atom": -0.232, "band_gap_with_spin_orbit_eV": 0.68, "least_direct_gap_with_spin_orbit_eV": 0.68, "covalent_groups_of_non_metals_per_formula_unit": {"C10H12N2": 1}, "dimensions_of_bonding": 1, "is_polar": false, "nearest_neighbours_Å": {"N–H": 1.05, "H–C": 1.08, "N–C": 1.32, "H–Br": 2.15, "Pb–Br": 3.01}, "neighbours": {"N": "1 H at 1.05 Å and 2 C at 1.32 and 1.36 Å (C–N–C 124°)", "H1, H2, H3, H4 and H6": "1 C at 1.08 to 1.10 Å", "H5": "1 N at 1.05 Å, facing 1 Br at 2.15 Å (N–H···Br 172°)", "Pb": "6 Br (2 at 3.01, 2 at 3.03 and 2 at 3.05 Å) [PbBr₆ octahedron, angles 83 to 94°]", "C1 and C4": "1 H at 1.08 Å and 2 C at 1.38 to 1.41 Å (C–C–C 118 to 121°)", "C2 and C3": "1 N at 1.32 to 1.36 Å and 2 C at 1.40 to 1.47 Å", "C5": "3 H (1 at 1.09 and 2 at 1.10 Å) and 1 C at 1.47 Å", "Br1": "2 H at 3.00 Å (bonded to other atoms) and 2 Pb at 3.01 Å (Pb–Br–Pb 173°)", "Br2": "4 H (2 at 2.78 and 2 at 2.86 Å) (bonded to other atoms) and 2 Pb at 3.05 Å (Pb–Br–Pb 92°)", "Br3": "1 H at 2.15 Å (bonded to another atom) and 1 Pb at 3.03 Å"}, "lowest_mixture_of_other_formulas": [{"formula": "NH4Br", "space_group": "P-43m", "share_of_atoms": 0.414, "formation_energy_eV_per_atom": -0.6, "structure_is_from": "the Materials Project"}, {"formula": "C", "share_of_atoms": 0.31}, {"formula": "CH4", "space_group": "I-43m", "share_of_atoms": 0.172, "formation_energy_eV_per_atom": -0.258, "structure_is_from": "the Materials Project"}, {"formula": "PbBr2", "space_group": "Pnma", "share_of_atoms": 0.103, "formation_energy_eV_per_atom": -1.055, "structure_is_from": "the Materials Project"}], "energy_above_that_mixture_meV_per_atom": 160}, "measured": ["Measured at 295 K: a = 9.418 Å, b = 28.141 Å, c = 6.029 Å and β = 101.83° (Ali et al., Acta Crystallographica E, 2007; COD 2213746). The relaxed volume is 2.7% smaller. In the measured cell, the relaxed fractional coordinates put every atom but H within 0.11 Å of its measured place, and every H within 0.46 Å. A measured place of H is often rough, above all where it was found with X-rays, which hardly see H and put it too near the atom that it is bonded to. One C atom's nearest N in the measured crystal lies at 1.26 Å, and in the relaxed one those two lie 1.32 Å apart. Either the calculation or the measurement may be at fault, since published coordinates are often much less sure than the cell."], "notes_on_the_results": {"notes": ["DFT reaches this structure both by itself and after a learned potential has taken the relaxation's first steps. No distortion of lower symmetry was looked for, except any that an order of spins or orbitals brings, so the crystal may be unstable against one.", "Through its 6 Br, Pb shares an edge with 1 Pb, and corners with 2 Pb (Pb–Br–Pb 173°). That count leaves out N and C.", "The strongest bonds, judged by their lengths, form chains and separate C₁₀H₁₂N₂ groups, and the shortest contact between those is H–Br at 2.15 Å. Between atoms other than H it is N–Br at 3.20 Å.", "No moments survive from a start with parallel spins.", "The band gap is direct, at the zone-boundary point k = (0, 1, 0.5). The conduction bands are as low at a point near k = (0.25, 1, 0.43), to within 0.01 eV. Here k is in the reciprocal axes of the conventional cell.", "Spin–orbit coupling changes the gap by at most a third, and on average narrows the direct gaps by under a third of the least one, so the bands are taken not to be inverted by it.", "Spin–orbit coupling narrows the gap in r²SCAN+rVV10 little, if at all. In our tests on such compounds of Pb, Bi or Po, that gap was typically 20 to 30% narrower than HSE06's, which may itself be too wide."]}, "run_times": {"relaxation_and_ground_state": ["The learned potential PET-MAD, first guess at the structure, which DFT may not use (58 atoms): 23 s on 4 vCPUs (Intel Xeon).", "r²SCAN+rVV10 single point, 3 runs (58 atoms): from 11 s (18 k-points) to 21 s (15 k-points, spin-polarised) on 16 vCPUs (AMD EPYC), summing to 51 s.", "r²SCAN+rVV10 relaxation, 3 runs (58 atoms): from 26 s (48 k-points, 2 steps) to 51 s (24 k-points, 11 steps) on 16 vCPUs (AMD EPYC), summing to 1.8 min.", "r²SCAN+rVV10 single point with band energies, 2 runs (58 atoms, 40 k-points): 23 s (bands at 31 k-points) and 40 s (bands at 79 k-points) on 16 vCPUs (AMD EPYC).", "r²SCAN+rVV10+SOC single point with band energies, 2 runs (58 atoms, 18 k-points): 40 s (bands at 12 k-points) and 58 s (with a search for the band edges over many further k-points) on 16 vCPUs (AMD EPYC).", "Together these used 87 vCPU-minutes."]}}